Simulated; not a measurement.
{"formula": "SrPd2Ge2", "space_group": "I4/mmm", "property": "plasma frequency and Fermi velocity", "method": {"name": "r²SCAN", "program": "The DFT code and BoltzTraP2 26.3.1", "known_error": "In our tests on 28 metals, its plasma frequencies missed the measured ones by 13% in the median and were mostly too high, most of all in the magnets Fe and FeSn, at 1.7 and 2.6 times the measured."}, "notes": ["BoltzTraP2 interpolated the bands from 180 irreducible k-points. The sums over the Fermi surface are at 300 K, without spin–orbit coupling. The plasma frequency is Drude's, unscreened. All electrons are taken to have one mean free path λ, which isn't calculated. Correlations that make electrons heavier are left out."], "structure": {"cell": {"a": 4.41, "c": 10.235}, "sites": [["Sr", "2a", 0, 0, 0], ["Pd", "4d", 0, 0.5, 0.25], ["Ge", "4e", 0, 0, 0.3701]], "relaxed_in": "r²SCAN", "starting_structure": "a calculated one from the Materials Project"}, "values": {"plasma_frequency_eV": 5.31, "rms_fermi_velocity_1e5_m_per_s": 6.35, "resistivity_times_mean_free_path_1e-16_ohm_m2": 11.5, "lowest_plasma_frequency_eV": 5.25, "highest_plasma_frequency_eV": 5.45, "resistivity_times_mean_free_path_along_best_axis_1e-16_ohm_m2": 11.0, "resistivity_times_mean_free_path_along_worst_axis_1e-16_ohm_m2": 12.9}, "ground_state": {"method": "r²SCAN", "program": "dft", "energy_above_hull_meV_per_atom": 0, "magnetic_order": "none"}, "notes_on_the_results": {"notes": ["The plasma frequency is 5.25 eV in the ab plane and 5.45 along c, with a root mean square of 5.31.", "The resistivity times λ is 11.0 × 10⁻¹⁶ Ω m² in the ab plane and 12.9 along c, with a harmonic mean of 11.5."]}, "run_times": {"this_property": ["r²SCAN single point with band energies, 3 runs (5 atoms, 512 k-points): from 12 s (bands at 89 k-points) to 16 s (bands at 320 k-points) on 4 vCPUs, summing to 40 s.", "BoltzTraP2, band interpolation and Boltzmann transport, 2 runs (5 atoms, 4 bands): 9 s (89 irreducible k-points) and 9 s (180 irreducible k-points) on 4 vCPUs (AMD EPYC).", "Together these used 3.9 vCPU-minutes."]}}